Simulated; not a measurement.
{"formula": "Y3Co11B4", "space_group": "P6/mmm", "property": "Bader charges", "method": {"name": "r²SCAN, with Bader's analysis of the density", "program": "our DFT code", "known_error": "In our tests on over 100 crystals, our DFT code's and VASP's mean charges of an element differed by 0.01 e in the median, and by about 0.3 e at most, in perchlorates, where our DFT code's match a calculation with all the electrons."}, "notes": ["A Bader charge is not an oxidation state: in a salt it's usually smaller, and in an alloy it also counts how the atoms share the space.", "Our own script averages the atoms' charges, and gives any maximum of the density on a bond between two like atoms of a non-metal or metalloid to those atoms.", "Electrons between the atoms, as in an electride, count as an atom's unless the density has a maximum there.", "The remaining notes are on the crystal's structure and ground state.", "r²SCAN puts the magnetic metals Cr, Fe and Co too low in energy beside many of their compounds, so one that has been made can seem unstable, most of all where that element is among its competing phases.", "r²SCAN can give a metal moments that are too large, or that the real one lacks, and can choose the wrong order."], "caution": "The crystal's structure or ground state is in some doubt; see the notes after the results.", "structure": {"cell": {"a": 5.035, "c": 9.671}, "sites": [["Y", "1a", 0, 0, 0], ["Y", "2e", 0, 0, 0.3443], ["Co", "2c", "1/3", "2/3", 0], ["Co", "3g", 0.5, 0, 0.5], ["Co", "6i", 0.5, 0, 0.1996], ["B", "4h", "1/3", "2/3", 0.352]], "relaxed_in": "r²SCAN", "starting_structure": "a calculated one from the Open Quantum Materials Database"}, "values": {"mean_charges_e": {"Y": 1.65, "Co": -0.26, "B": -0.51}, "mean_basin_volumes_Å3": {"Y": 13.7, "Co": 12.5, "B": 8.5}}, "ground_state": {"method": "r²SCAN", "program": "our DFT code", "energy_above_hull_meV_per_atom": 46, "magnetic_order": "ferromagnetic", "kind_of_order_is_decided_in_this_method": false}, "notes_on_the_results": {"notes": ["The remaining notes are on the crystal's structure and ground state.", "The magnetic order is undecided, since the lowest states are too close to rank with confidence."]}, "run_times": {"this_property": ["Our DFT code, r²SCAN single point with Bader charges (18 atoms, 600 k-points, spin-polarised): 46 s on 16 vCPUs (AMD EPYC)."]}}